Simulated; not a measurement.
{"formula": "Li8Hg2In", "space_group": "R-3m", "property": "optical response and colour of a metal", "method": {"name": "r²SCAN", "program": "dft", "known_error": "In our tests on 21 metals, its reflectance near 633 nm missed the measured one by 4 percentage points in the median, but by 19 to 28 in copper, TiN and AuAl₂, and in an earlier test by 38 in VN."}, "notes": ["The spectrum is that of independent particles, without local fields or spin–orbit coupling. The free electrons' damping isn't calculated, but taken as 0.1 eV. The transitions between bands are smeared by 0.1 eV, and their lifetimes, which would smooth peaks and dips, are left out.", "A reflectance is a flat surface's at normal incidence, and the colour is that of its mirror reflection in daylight. They and ε are means over polarisations. The film is free-standing and has that mean ε, and the sunlight is AM1.5G. The sphere is far smaller than the wavelength, and a value for a range is a mean over photon energy. The dip is the lowest clear local minimum from 390 to 750 nm, and its place is only rough.", "The lowest plasmon is taken as the first energy at which ε₁ rises through zero with an ε₂ under 2, or under 5 if that zero is sharp. The strongest peak of energy loss can lie far higher. Over 8 eV ε₁ often grazes zero, so the plasmon can be many eV wide, and another zero could have counted. Its energy hasn't been tested against measurement."], "structure": {"cell": {"a": 4.624, "c": 31.665}, "sites": [["Li", "6c", 0, 0, 0.0913], ["Li", "6c", 0, 0, 0.1832], ["Li", "6c", 0, 0, 0.2763], ["Li", "6c", 0, 0, 0.3656], ["Hg", "6c", 0, 0, 0.4528], ["In", "3a", 0, 0, 0]], "relaxed_in": "r²SCAN", "starting_structure": "a calculated one from the Open Quantum Materials Database"}, "values": {"unscreened_plasma_energy_of_free_electrons_eV": 5.73, "least_unscreened_plasma_energy_over_polarisations_eV": 5.25, "polarisation_of_plasmon_and_onset": "across c", "lowest_plasmon_eV": 10.09, "interband_onset_eV": null, "reflectance_percent": {"450 nm": 34, "550 nm": 86, "633 nm": 87, "650 nm": 87}, "permittivity_at_633_nm": {"ε1": -13, "ε2": 3.7}, "dip_in_reflectance": {"wavelength_nm": 440, "reflectance_percent": 32}, "interband_ε2": {"0.5 eV": 90, "0.75 eV": 40, "1 eV": 23, "1.25 eV": 12, "1.5 eV": 6.6, "2 eV": 3.1, "3 eV": 7.8, "5 eV": 3.0}, "plasmonic_quality_−ε1/ε2_at_633_nm": 3.5, "colour_CIELAB": {"L*": 93, "a*": -12, "b*": 34, "C*": 36}, "sunlight_absorbed_by_an_opaque_piece_percent": 19, "daylight_through_a_10_nm_film_percent": 63, "width_of_hyperbolic_range_eV": 0.0, "absorption_of_a_small_sphere_in_water_um2_per_um3": {"400 to 700 nm": 46, "700 to 1350 nm": 2.0}, "mean_interband_ε2_from_800_to_2500_nm": 28}, "ground_state": {"method": "r²SCAN", "program": "dft", "energy_above_hull_meV_per_atom": 13, "magnetic_order": "none"}, "notes_on_the_results": {"notes": ["The free electrons' plasma energy is 5.73 eV (6.0 across c and 5.2 along c). The plasmon is given for light polarised across c, where the crystal conducts best. With the transitions between bands, the lowest plasmon lies at 10.09 eV, where that polarisation's ε₁ rises through zero and ε₂, with the free electrons' part, is 0.56. By axis, the lowest plasmons are: none under 8 eV across c and 2.70 eV along c.", "Up to 8 eV, the mean ε₂ of the transitions between bands has local peaks of 7.7 at 3.0 eV and 4.7 at 4.1 eV. For light polarised across c, the ε₂ of the transitions between bands is already over 1 at 0.3 eV, the lowest energy that is looked at, so no onset is given. A clear window, in which it stays under 1 just above the plasmon, is looked for only where the plasmon lies under 5 eV.", "Between 0.5 and 5 eV, a small sphere of it in water absorbs with its most prominent peak at 2.56 eV, where its cross-section for each volume is 161 μm² per μm³ and ε is −3.4 + 1.2i for the polarisation that absorbs most. The sphere's plasmon needs ε₁ near −3.5 and a small ε₂.", "From 2.71 eV to 2.98 eV, ε₁ is negative for one polarisation and positive for another. But to count as hyperbolic it has to be larger in size than ε₂ in both, and no such range is 0.05 eV wide. Within that stretch it comes nearest at 2.75 eV, where ε is −2.1 + 2.7i across c and 1.5 + 2.1i along c."]}, "run_times": {"this_property": ["r²SCAN single point with independent-particle optics (11 atoms, 392 k-points, 99 bands, k·p interpolation between the k-points): 69 s on 4 vCPUs (Intel Xeon)."]}}